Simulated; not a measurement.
{"material": "amorphous SiO₂/largely crystalline HfO₂ with an oxide layer of 50% Ba and 50% Mg, at 10.9×10¹⁴ cations/cm²", "family": "thinner and thicker dipole layers between amorphous silica and largely crystalline hafnia", "design": {"dopant": "Ba", "codopant": "Mg", "share": 50, "cations": 12}, "added_cations_1e14_per_cm2": {"Ba": 5.44, "Mg": 5.44}, "method": "Learned potentials made this structure. NEP89 quenched the two films, and PET-MAD relaxed them, and then, with every mass set to 25 u, melted the middle of the stack at 5000 K, held it at 3200 K for 4.5 ps, cooled it to 1400 K in 9 ps and then to 100 K, and relaxed it. r²SCAN at 500 eV (PAW, Γ point, dipole correction) then relaxed it for up to 12 steps, towards 0.12 eV/Å. Atoms tagged 0 stayed where the potentials put them, and those tagged 2 moved as one body. The undoped stacks' and crystalline oxides' values were calculated beforehand in the DFT code, with the same PAW files. A threshold shift is the vacuum step of a blank, which is the same stack with a layer of HfO₂, less this stack's. The blank's layer has as many cations as this one. What HSE06 adds to the blank is taken from a blank with eight. No cell was tested for whether bonds still join the silica to the hafnia.", "check_against_measurements": "At this dose the method failed its check. With La, Al and Y, mean shifts from the blank were 0.37 V off, where predicting no shift gives 0.29, though the three came out in the measured order. From the stack with no layer, which wasn't the check's zero, they were 0.20 V off. The measured values were interpolated or scaled from other doses, and the other elements and quantities are unchecked at this one. No measured shift was compared for Ba. Measured with Mg alone, in other stacks: −0.2 V (Ritzenthaler et al., ICICDT 2015) and −0.5 V (Sato et al., VLSI Symposium 2008), both at unknown doses.", "limits": "There is no silicon channel, gate metal or fixed charge, and the layer was put at the interface by hand. The potentials have no explicit long-range electrostatics. PET-MAD's energies favour large dipoles more than r²SCAN's do, so it probably exaggerates differences between layers. The slab's free faces can set its gap. The melt's height is fixed by an assumed volume for each oxide, which the added thickness mostly repeats.", "note": "This is one small glass. Its step scatters from glass to glass by 0.6 to 1.2 V, depending on the layer, so only the mean of many is a prediction. A state's shares are as the DFT code divides it among the atoms, and another division would give other shares.", "zero_of_the_shifts": "The blank only adds HfO₂ to HfO₂, which should shift nothing, yet its vacuum step lies 0.41 ± 0.05 V from that of the stack with no layer, for an unknown cause. So the zero of these shifts is unsure by about that much, and those from the blank were mostly more negative than the measured ones.", "threshold_shift_of_all_cells_V": {"mean": -1.386, "standard_error": 0.094, "cells": 127, "mean_from_the_stack_with_no_layer": -0.976}, "r2SCAN": {"vacuum_step_hafnia_less_silica_eV": 0.355, "slab_gap_eV": 3.828, "highest_filled_state_shares": {"O": 0.95, "Si": 0.0, "Hf": 0.05, "Ba": 0.0, "Mg": 0.0}, "lowest_empty_state_shares": {"O": 0.67, "Si": 0.27, "Hf": 0.01, "Ba": 0.04, "Mg": 0.02}, "threshold_shift_V": -1.423, "largest_force_left_eV_per_angstrom": 0.092, "dopants": {"Ba": {"effective_coordination_number": 6.24, "oxygen_bond_angstrom": 2.744, "share_of_its_oxygens_on_Si": 0.55, "share_of_its_oxygens_on_Hf": 0.52}, "Mg": {"effective_coordination_number": 4.38, "oxygen_bond_angstrom": 1.987, "share_of_its_oxygens_on_Si": 0.73, "share_of_its_oxygens_on_Hf": 0.41}}, "Si_O_Si_bridges": 39, "oxygens_on_one_Si": 18, "O_O_bonds": 0}, "structure_from_the_learned_potentials": {"cell_angstrom": [10.5, 10.5, 30.0], "elements": "O O Si O Si O Si O O O O Si O Si O O Si O O O O O O Si O O O O Si O O O Si Si Si O O Si O O Si O Si O O Si Si O O Si O Si Si O Si Si O O O O O O O O O O O Si O O Si Si Hf O O Hf O Hf Hf O O O O O O Hf O Hf O O O O O Hf Hf O Hf Hf O O Hf Hf O O Hf Hf Hf O O Hf O Hf O O O O O O Hf Hf O O O Hf O Hf O O O O O O O O O O O O Hf O O O Hf Hf O O Ba Mg O Ba O Ba O Mg Mg Ba Ba O O O O O Mg Mg Ba Mg O O", "tags": "111000110001001010101111110011110111101001001100010100001011100110110101222222112212222211212222122111211211212111222212121211211121111121121121111111111111111111111111", "positions_angstrom": [[6.893, 3.35, 10.892], [3.1, 5.179, 10.025], [0.794, 6.194, 10.704], [10.055, 2.446, 8.965], [4.059, 4.326, 6.015], [10.076, 6.903, 7.807], [3.326, 5.365, 11.635], [5.978, 1.783, 12.737], [9.13, 8.247, 5.928], [6.52, 6.773, 7.77], [8.006, 0.011, 5.86], [4.908, 8.112, 11.398], [5.602, 4.932, 5.949], [1.937, 6.441, 5.707], [1.32, 7.383, 9.738], [5.473, 0.71, 6.598], [5.281, 6.978, 15.751], [7.048, 4.171, 8.002], [6.501, 7.494, 14.787], [9.766, 10.467, 7.713], [8.929, 0.501, 10.221], [5.485, 8.15, 9.838], [3.523, 8.917, 11.481], [3.238, 1.841, 9.375], [5.497, 5.18, 9.593], [9.923, 6.726, 11.374], [3.003, 5.303, 5.169], [2.064, 6.485, 7.332], [2.786, 10.37, 11.61], [8.42, 2.711, 12.992], [1.939, 2.641, 9.804], [3.661, 4.072, 12.458], [3.913, 1.186, 6.442], [8.396, 6.611, 10.874], [6.93, 4.404, 9.633], [0.057, 1.376, 13.463], [1.834, 6.001, 11.965], [9.46, 9.825, 6.223], [8.21, 5.309, 9.949], [7.665, 1.368, 8.055], [1.809, 9.397, 5.964], [8.047, 7.855, 9.838], [6.841, 5.403, 6.946], [6.835, 9.361, 7.974], [1.26, 10.294, 11.293], [0.467, 3.258, 10.007], [6.793, 7.977, 8.829], [0.389, 10.054, 5.439], [3.007, 0.001, 5.732], [9.891, 9.124, 14.631], [3.948, 2.685, 5.723], [4.135, 4.481, 9.024], [1.074, 7.456, 8.168], [0.328, 6.162, 5.402], [9.141, 1.09, 8.729], [9.542, 6.713, 6.28], [10.488, 3.041, 11.502], [3.537, 4.511, 7.496], [4.46, 2.916, 9.359], [6.006, 8.768, 12.362], [0.499, 4.866, 9.81], [3.166, 1.264, 7.887], [1.465, 8.93, 7.527], [10.492, 3.978, 14.068], [4.497, 6.55, 11.862], [2.218, 7.992, 5.202], [8.973, 9.593, 13.286], [6.918, 3.082, 12.574], [8.254, 5.712, 6.167], [3.659, 0.723, 10.447], [6.946, 0.243, 7.104], [10.063, 2.851, 13.048], [9.767, 8.86, 24.394], [2.764, 2.363, 22.825], [8.013, 4.767, 24.82], [8.016, 0.953, 23.305], [9.762, 2.365, 22.822], [4.515, 0.953, 23.308], [5.566, 4.089, 15.72], [6.816, 9.575, 17.676], [2.764, 7.611, 22.808], [1.016, 10.005, 24.826], [9.221, 8.989, 19.662], [8.019, 10.009, 24.826], [9.766, 5.084, 23.006], [6.266, 8.862, 24.398], [6.264, 10.338, 23.016], [1.017, 6.198, 23.288], [6.598, 1.557, 18.967], [7.945, 1.026, 21.16], [4.512, 10.008, 24.831], [2.98, 8.931, 19.414], [9.771, 7.611, 22.806], [2.766, 3.616, 24.406], [6.265, 3.62, 24.401], [8.013, 2.323, 24.777], [3.377, 1.993, 16.918], [9.764, 3.617, 24.404], [9.767, 10.338, 23.01], [9.406, 9.891, 15.993], [4.867, 9.129, 18.319], [7.483, 4.274, 18.727], [4.517, 2.321, 24.782], [7.95, 3.542, 20.64], [6.282, 7.183, 20.511], [1.016, 0.952, 23.304], [9.658, 2.434, 20.475], [7.342, 6.189, 18.995], [1.015, 7.562, 24.764], [9.743, 7.374, 20.608], [1.016, 4.761, 24.822], [0.805, 4.915, 18.737], [4.84, 7.19, 18.994], [5.617, 4.039, 19.599], [6.266, 5.084, 23.0], [8.018, 7.569, 24.759], [6.261, 2.364, 22.821], [2.767, 5.081, 23.008], [2.942, 7.207, 20.408], [8.016, 6.202, 23.286], [1.08, 6.696, 21.132], [4.517, 4.765, 24.822], [8.09, 6.518, 21.252], [2.765, 8.86, 24.396], [0.954, 1.06, 21.118], [7.767, 10.46, 19.32], [1.011, 2.318, 24.779], [4.571, 6.372, 21.253], [7.208, 3.628, 16.762], [4.649, 2.315, 15.171], [6.267, 7.614, 22.807], [5.846, 5.904, 16.838], [1.779, 1.386, 15.987], [9.458, 1.129, 18.947], [0.958, 3.602, 20.429], [9.5, 3.786, 18.715], [4.519, 7.568, 24.759], [0.983, 4.567, 16.875], [6.176, 2.402, 20.686], [2.765, 10.336, 23.012], [10.262, 6.594, 18.82], [4.384, 1.509, 21.099], [4.516, 6.2, 23.287], [2.453, 2.208, 20.67], [2.464, 1.941, 18.724], [4.138, 3.884, 17.112], [1.236, 6.059, 14.72], [4.486, 5.288, 18.441], [2.666, 5.682, 19.145], [0.966, 10.136, 18.129], [4.496, 5.899, 14.778], [6.118, 10.479, 15.245], [4.266, 0.278, 17.289], [10.0, 0.121, 11.899], [4.143, 2.343, 13.228], [9.855, 2.57, 16.282], [6.442, 0.371, 10.693], [6.359, 4.209, 13.617], [9.429, 7.533, 14.694], [4.562, 8.244, 16.434], [3.143, 0.651, 13.012], [6.203, 9.128, 20.1], [7.823, 8.005, 13.405], [1.609, 0.49, 14.262], [8.398, 7.545, 17.049], [5.869, 6.063, 13.245], [7.472, 6.535, 12.164], [0.994, 9.181, 14.467]]}, "structure_after_r2SCAN": {"cell_angstrom": [10.5, 10.5, 30.0], "elements": "O O Si O Si O Si O O O O Si O Si O O Si O O O O O O Si O O O O Si O O O Si Si Si O O Si O O Si O Si O O Si Si O O Si O Si Si O Si Si O O O O O O O O O O O Si O O Si Si Hf O O Hf O Hf Hf O O O O O O Hf O Hf O O O O O Hf Hf O Hf Hf O O Hf Hf O O Hf Hf Hf O O Hf O Hf O O O O O O Hf Hf O O O Hf O Hf O O O O O O O O O O O O Hf O O O Hf Hf O O Ba Mg O Ba O Ba O Mg Mg Ba Ba O O O O O Mg Mg Ba Mg O O", "tags": "111000110001001010101111110011110111101001001100010100001011100110110101222222112212222211212222122111211211212111222212121211211121111121121121111111111111111111111111", "positions_angstrom": [[6.808, 3.308, 10.848], [3.071, 5.24, 9.979], [0.75, 6.201, 10.675], [10.055, 2.446, 8.965], [4.059, 4.326, 6.015], [10.076, 6.903, 7.807], [3.271, 5.385, 11.596], [5.761, 1.759, 12.649], [9.13, 8.247, 5.928], [6.52, 6.773, 7.77], [8.006, 0.011, 5.86], [4.834, 8.113, 11.346], [5.602, 4.932, 5.949], [1.937, 6.441, 5.707], [1.281, 7.412, 9.742], [5.473, 0.71, 6.598], [4.982, 6.941, 15.61], [7.048, 4.171, 8.002], [6.239, 7.45, 14.684], [9.766, 10.467, 7.713], [8.887, 0.491, 10.196], [5.472, 8.146, 9.814], [3.42, 8.862, 11.38], [3.18, 1.848, 9.385], [5.477, 5.183, 9.573], [9.881, 6.695, 11.377], [3.003, 5.303, 5.169], [2.064, 6.485, 7.332], [2.68, 10.309, 11.539], [8.246, 2.534, 12.895], [1.887, 2.646, 9.859], [3.6, 4.052, 12.343], [3.913, 1.186, 6.442], [8.351, 6.603, 10.882], [6.896, 4.389, 9.628], [0.006, 1.402, 13.226], [1.779, 5.993, 11.936], [9.46, 9.825, 6.223], [8.171, 5.287, 9.977], [7.665, 1.368, 8.055], [1.809, 9.397, 5.964], [8.047, 7.846, 9.831], [6.841, 5.403, 6.946], [6.835, 9.361, 7.974], [1.176, 10.252, 11.138], [0.42, 3.311, 9.996], [6.793, 7.977, 8.829], [0.389, 10.054, 5.439], [3.007, 0.001, 5.732], [9.684, 9.17, 14.518], [3.948, 2.685, 5.723], [4.109, 4.491, 9.028], [1.074, 7.456, 8.168], [0.328, 6.162, 5.402], [9.141, 1.09, 8.729], [9.542, 6.713, 6.28], [10.31, 3.254, 11.452], [3.537, 4.511, 7.496], [4.397, 2.926, 9.378], [5.871, 8.842, 12.326], [0.499, 4.907, 9.716], [3.166, 1.264, 7.887], [1.465, 8.93, 7.527], [10.159, 3.978, 14.012], [4.453, 6.554, 11.82], [2.218, 7.992, 5.202], [8.786, 9.639, 13.168], [6.761, 3.017, 12.528], [8.254, 5.712, 6.167], [3.599, 0.722, 10.452], [6.946, 0.243, 7.104], [9.87, 2.845, 12.954], [9.242, 9.035, 24.216], [2.238, 2.538, 22.648], [7.487, 4.942, 24.643], [7.49, 1.127, 23.128], [9.236, 2.54, 22.645], [3.989, 1.127, 23.131], [5.178, 4.07, 15.597], [6.36, 9.698, 17.455], [2.238, 7.785, 22.631], [0.49, 10.179, 24.648], [8.714, 9.166, 19.517], [7.493, 10.184, 24.649], [9.24, 5.258, 22.828], [5.74, 9.036, 24.22], [5.738, 10.512, 22.839], [0.492, 6.373, 23.111], [5.938, 1.605, 18.815], [7.428, 1.193, 20.966], [3.986, 10.183, 24.654], [2.53, 9.035, 19.222], [9.245, 7.786, 22.628], [2.24, 3.791, 24.229], [5.739, 3.794, 24.224], [7.488, 2.498, 24.6], [2.956, 2.037, 16.793], [9.238, 3.792, 24.227], [9.241, 10.512, 22.832], [9.267, 9.957, 15.883], [4.415, 9.184, 18.124], [6.997, 4.504, 18.554], [3.991, 2.496, 24.604], [7.426, 3.693, 20.429], [5.778, 7.325, 20.344], [0.49, 1.126, 23.127], [9.138, 2.594, 20.298], [6.936, 6.425, 18.834], [0.49, 7.737, 24.587], [9.217, 7.537, 20.438], [0.49, 4.936, 24.644], [0.304, 5.103, 18.601], [4.38, 7.271, 18.796], [5.144, 4.217, 19.409], [5.74, 5.259, 22.823], [7.493, 7.743, 24.582], [5.735, 2.538, 22.644], [2.242, 5.256, 22.83], [2.436, 7.337, 20.244], [7.49, 6.376, 23.109], [0.56, 6.837, 20.949], [3.991, 4.94, 24.645], [7.578, 6.672, 21.093], [2.24, 9.034, 24.219], [0.428, 1.206, 20.927], [7.237, 10.619, 19.133], [0.486, 2.493, 24.601], [4.054, 6.523, 21.077], [6.796, 3.643, 16.659], [4.278, 2.316, 15.029], [5.742, 7.789, 22.63], [5.476, 5.89, 16.746], [1.359, 1.51, 15.858], [8.908, 1.32, 18.745], [0.469, 3.735, 20.232], [9.008, 3.997, 18.576], [3.993, 7.742, 24.582], [0.524, 4.716, 16.758], [5.656, 2.559, 20.501], [2.24, 10.51, 22.835], [9.822, 6.825, 18.633], [3.872, 1.679, 20.956], [3.99, 6.375, 23.11], [1.942, 2.352, 20.515], [2.057, 1.996, 18.587], [3.692, 3.943, 16.928], [0.879, 6.108, 14.62], [3.976, 5.378, 18.256], [2.186, 5.798, 18.994], [0.481, 10.269, 18.068], [4.277, 5.838, 14.601], [5.439, 10.378, 14.96], [3.731, 0.236, 17.007], [9.94, 0.056, 11.831], [3.915, 2.304, 13.076], [9.402, 2.676, 16.206], [6.41, 0.382, 10.647], [6.251, 4.16, 13.56], [9.161, 7.603, 14.611], [4.196, 8.208, 16.207], [3.007, 0.532, 12.982], [5.695, 9.256, 19.891], [7.584, 8.096, 13.346], [1.403, 0.501, 14.21], [8.025, 7.738, 16.92], [5.803, 6.006, 13.203], [7.375, 6.581, 12.13], [0.778, 9.182, 14.272]]}, "run_times": ["melt and quench of 2 cells with the learned potential PET-MAD, 64 runs (168 atoms): 2,081 to 5,093 s each on 4 vCPUs (AMD EPYC, Intel Xeon).", "r²SCAN relaxation, 127 runs (168 atoms): 87 to 958 s each on 16 vCPUs (AMD EPYC, Intel Xeon).", "HSE06 single point, 4 runs (168 atoms): 447 to 773 s each on 16 vCPUs (AMD EPYC, Intel Xeon)."]}